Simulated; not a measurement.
{"formula": "CaMg2Ga2N4", "space_group": "Cm", "property": "refractive index and optical absorption", "method": {"name": "r²SCAN by independent particles, moved to HSE06's gap, without excitons, local fields, phonons or spin–orbit coupling", "program": "dft", "known_error": "In our tests on 54 crystals with direct gaps over 1.2 eV, it missed the refractive index measured below the gap by 3% on average, while Abbe numbers were about a quarter too high, and absorption near the edge was often only half the measured."}, "notes": ["The onsets share the error of HSE06's gap. In our tests on 150 semiconductors to which it gave 1 to 4 eV, HSE06 missed the measured gap by 0.3 eV on average, and was up to about 1 eV too narrow in ionic ones.", "The remaining notes are on the crystal's structure and ground state.", "The gap in r²SCAN is typically 20 to 30% too narrow, by our tests."], "structure": {"cell": {"a": 11.35, "b": 3.291, "c": 8.157, "beta": 132.48}, "sites": [["Ca", "2a", 0, 0, 0], ["Mg", "2a", 0.2049, 0, 0.8536], ["Mg", "2a", 0.6699, 0, 0.4882], ["Ga", "2a", 0.4126, 0, 0.6173], ["Ga", "2a", 0.8525, 0, 0.2175], ["N", "2a", 0.2808, 0, 0.6911], ["N", "2a", 0.4386, 0, 0.1908], ["N", "2a", 0.6272, 0, 0.9137], ["N", "2a", 0.8484, 0, 0.4473]], "relaxed_in": "r²SCAN", "starting_structure": "a calculated one, made by putting other elements into a structure from the Materials Project or the Crystallography Open Database and relaxing it with the learned potential PET-OMat"}, "values": {"refractive_index_at_long_wavelengths": 2.24, "electronic_permittivity": 5.04, "refractive_index_at_589_nm": 2.35, "refractive_index_at_589_nm_by_polarisation": {"at 22° from c": 2.32, "along b": 2.34, "at 64° from a": 2.39}, "birefringence_at_long_wavelengths": 0.057, "birefringence_at_589_nm": 0.076, "abbe_number": 14, "onset_of_direct_absorption_at_1_per_μm_eV": 2.9, "onset_above_band_gap_eV": 0.03, "onset_of_direct_absorption_at_10_per_μm_eV": 3.8, "direct_absorption_at_589_nm_per_μm": 0, "efficiency_of_an_ideal_solar_cell_0.5_μm_thick_by_direct_absorption_percent": 5.7}, "ground_state": {"method": "r²SCAN", "program": "dft", "energy_above_hull_meV_per_atom": 14, "magnetic_order": "none"}, "notes_on_the_results": {"notes": ["Every transition is moved up by 0.68 eV, which makes the least direct gap 2.87 eV, as in HSE06. That is also its band gap.", "The transition across r²SCAN's least direct gap, at Γ, is allowed: its Kane energy 2|p|²/m is 5.46 eV, as a mean over polarisations. That is summed over the 2 transitions within about 0.03 eV of the lowest. Another strong transition lies only 0.07 eV higher, and isn't counted.", "The polarisations' onsets lie close together: their spread, from where one reaches 1 per μm to where all do, is 0.08 eV.", "Up to 10 eV, the mean ε₂, smoothed, has peaks of 6.0 at 5.6 eV, 6.9 at 6.3 eV and 5.9 at 8.0 eV.", "Sunlight (AM1.5G) offers 2.6 mA/cm² above the band gap of 2.87 eV, of which a film 500 nm thick on a mirror, with no reflection at its front, absorbs 2.4. With only the radiative loss of a perfect absorber with that gap, a film's efficiency would be 5.7%."]}, "run_times": {"this_property": ["HSE06 single point with band energies (9 atoms, 81 k-points, bands at 4 k-points): 18 s on 16 vCPUs (AMD EPYC).", "r²SCAN single point with independent-particle optics, 2 runs (9 atoms, 160 k-points): 18 s (1 k-point for the optics, 19 empty bands) and 6.2 min (31 empty bands) on 4 vCPUs (AMD EPYC).", "Together these used 31 vCPU-minutes."]}}